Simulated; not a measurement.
{"material": "amorphous Zn₅₂In₂₆Sn₁₅Si₇ oxide", "family": "amorphous oxide semiconductors", "design": {"base": "Zn", "second": "Si", "second_percent": 7, "third": "In", "third_percent": 26, "fourth": "Sn", "fourth_percent": 15}, "nominal_atomic_percent": {"In": 11.06, "O": 57.45, "Si": 2.98, "Sn": 6.38, "Zn": 22.13}, "method": "One cell of this glass, which learned potentials quenched from the melt and DFT then relaxed. One cell's values scatter about the glass's. Springs kept the hot anions from pairing. So fast a quench leaves more disorder than a real glass has, and the composition may really crystallise or unmix. VASP then calculated the cells in r²SCAN+rVV10 at one k-point, without spin. A cell counts as relaxed if no force is over 0.15 eV/Å. A learned potential proposes how the ions follow a strain or a field, and directions in which it slides are pinned. That can leave one cell's modulus a fifth too high. The moduli are Voigt's averages, an upper bound. Neighbours are counted within 1.32 times the cation's usual distance to its three nearest anions, and their means are over the cations. The mean bond length averages each kind of bond's median. The formation energy is from the elements' crystals and molecules, whose runs had their own cutoff and k-meshes, with no correction. The electrons' responses are plain r²SCAN's. The spectrum is of independent electrons on a finer mesh, with the empty bands raised by HSE06's shift. Tauc's line is fitted where α is 30,000 to 200,000 per cm, and no gap is given where it ends well below the cells' lowest transitions. The index is at 633 nm, from ε∞ in a finite field, with that spectrum's dispersion.", "check_against_measurements": {"summary": "Against measurements on dense films and bulk glasses of oxides and oxynitrides, this method's mean error, and its root-mean-square error in a change, were: density 1% low and 5% (45 cases); Young's modulus 18% low and 21% (29 cases); index 1% high and 3% (34 cases); dielectric constant κ 3% low and 37% (76 cases); Tauc gap 13% low and 23% (31 cases, and 1 with no value). Over amorphous materials of all sorts, they were 1% high and 2% for 50 bond lengths, and 1% high and 13% for 53 coordination numbers. No formation energy or thermal conductivity was compared.", "properties": {"density": {"bar": "met", "least_change_taken_as_resolved": "12%"}, "Young's modulus": {"bar": "missed, with an error in a change of 21% (23% among films), against a bar of 11% and 64% for predicting no change", "least_change_taken_as_resolved": "26%"}, "refractive index": {"bar": "missed, with an error in a change of 4.1% among films, against a bar of 3.5% and 19% for predicting no change", "least_change_taken_as_resolved": "7%"}, "dielectric constant κ": {"bar": "missed, with an error in a change of 37% (45% among films), against a bar of 15% and 90% for predicting no change", "least_change_taken_as_resolved": "57%"}, "mean bond length": {"bar": "missed, with an error in a change of 2.7% among films, against a bar of 2% and 22% for predicting no change", "least_change_taken_as_resolved": "4%"}, "mean coordination number": {"bar": "missed, with an error in a change of 13% (15% among films), against a bar of 10% and 69% for predicting no change", "least_change_taken_as_resolved": "17%"}}}, "atoms_in_the_cell": {"In": 12, "O": 58, "Si": 3, "Sn": 6, "Zn": 22}, "density_g_per_cm3": 6.047, "youngs_modulus_gpa": 102.032, "mean_coordination": 4.953, "mean_bond_length_angstrom": 2.046, "formation_energy_ev_per_atom": -1.805, "bulk_modulus_gpa": 93.307, "shear_modulus_gpa": 38.714, "failures": [], "structure_from_the_learned_potential": {"cubic_cell_side_angstrom": 10.785, "positions_angstrom": {"In": [[0.101, 10.533, 5.869], [8.156, 6.27, 4.785], [6.343, 8.232, 7.537], [5.045, 0.551, 5.637], [2.336, 3.873, 10.549], [6.122, 0.037, 10.062], [2.807, 0.191, 8.227], [0.698, 6.665, 10.618], [2.98, 7.233, 2.115], [0.225, 4.802, 2.607], [5.607, 3.283, 0.238], [0.225, 2.279, 8.433]], "O": [[7.58, 7.261, 9.061], [0.53, 8.494, 6.137], [1.154, 0.566, 4.262], [10.289, 8.399, 0.576], [6.387, 7.155, 3.71], [4.058, 1.124, 3.73], [9.116, 4.098, 9.278], [8.851, 10.704, 5.677], [2.472, 8.893, 8.368], [6.011, 3.831, 2.344], [4.734, 7.032, 9.321], [4.213, 4.191, 9.465], [7.617, 7.368, 1.165], [6.053, 2.084, 9.292], [7.57, 1.784, 3.345], [7.859, 7.876, 6.164], [0.701, 3.724, 7.059], [2.103, 0.122, 1.707], [6.05, 9.663, 5.187], [10.069, 2.332, 4.688], [3.882, 1.378, 7.016], [4.303, 9.031, 2.712], [6.198, 1.239, 1.123], [3.615, 2.756, 1.053], [7.109, 4.35, 7.421], [9.991, 5.234, 0.768], [8.193, 10.556, 10.694], [9.038, 1.751, 7.824], [4.005, 10.607, 9.941], [2.223, 8.119, 0.364], [9.112, 4.761, 3.612], [10.055, 0.703, 2.438], [9.377, 7.837, 3.912], [0.812, 0.374, 7.665], [0.291, 3.077, 10.494], [6.438, 4.882, 4.94], [5.681, 8.781, 0.16], [2.331, 1.969, 9.378], [4.575, 4.234, 6.79], [7.666, 9.724, 2.648], [2.369, 6.167, 6.75], [9.523, 9.302, 8.33], [1.83, 5.501, 1.395], [3.752, 4.098, 3.964], [2.037, 5.541, 9.322], [1.024, 2.813, 2.794], [3.26, 9.651, 5.376], [8.709, 2.857, 0.955], [4.696, 7.313, 6.731], [3.711, 6.686, 4.039], [0.83, 5.582, 4.43], [10.611, 6.935, 8.711], [6.384, 2.35, 5.833], [9.443, 5.718, 6.457], [4.958, 6.485, 1.528], [1.532, 8.575, 3.103], [6.857, 4.803, 10.501], [6.566, 10.187, 8.097]], "Si": [[6.104, 3.94, 6.24], [9.636, 3.826, 10.779], [0.126, 1.619, 3.471]], "Sn": [[6.144, 8.47, 2.117], [2.803, 10.226, 3.487], [3.843, 5.732, 8.092], [5.197, 5.401, 3.346], [8.189, 0.761, 1.66], [6.294, 6.651, 10.578]], "Zn": [[8.241, 1.725, 5.212], [0.951, 9.456, 1.272], [10.387, 4.189, 5.522], [2.997, 2.719, 2.931], [3.74, 8.627, 10.051], [9.594, 7.705, 7.039], [4.42, 2.683, 8.264], [9.131, 8.131, 2.084], [4.82, 8.153, 4.875], [2.994, 1.031, 0.293], [0.727, 5.491, 7.749], [8.763, 8.741, 10.05], [2.638, 8.149, 6.529], [0.458, 7.529, 4.411], [8.398, 10.757, 7.728], [7.683, 2.856, 8.588], [7.924, 9.31, 4.685], [0.583, 8.891, 8.445], [5.652, 1.865, 2.922], [2.668, 5.25, 5.053], [7.938, 3.668, 2.635], [8.427, 5.606, 8.242]]}}, "structure_relaxed_by_dft": {"cubic_cell_side_angstrom": 10.763, "positions_angstrom": {"In": [[0.098, 10.532, 5.872], [8.125, 6.254, 4.79], [6.319, 8.164, 7.587], [5.064, 0.532, 5.654], [2.337, 3.876, 10.54], [6.11, 0.041, 10.032], [2.793, 0.193, 8.206], [0.691, 6.658, 10.591], [2.971, 7.22, 2.103], [0.222, 4.793, 2.598], [5.609, 3.275, 0.247], [0.194, 2.303, 8.406]], "O": [[7.583, 7.239, 9.081], [0.525, 8.492, 6.136], [1.169, 0.563, 4.264], [10.263, 8.384, 0.575], [6.366, 7.136, 3.692], [4.056, 1.115, 3.735], [9.122, 4.051, 9.24], [8.831, 10.667, 5.661], [2.465, 8.872, 8.351], [6.008, 3.814, 2.342], [4.765, 7.033, 9.286], [4.227, 4.219, 9.476], [7.59, 7.326, 1.206], [6.023, 2.077, 9.269], [7.564, 1.764, 3.352], [7.803, 7.851, 6.169], [0.715, 3.719, 7.025], [2.102, 0.137, 1.707], [6.039, 9.668, 5.031], [10.053, 2.313, 4.68], [3.864, 1.373, 6.983], [4.28, 9.01, 2.667], [6.186, 1.225, 1.12], [3.619, 2.761, 1.061], [7.083, 4.38, 7.414], [9.966, 5.22, 0.759], [8.189, 10.561, 10.641], [8.996, 1.765, 7.726], [3.997, 10.588, 9.912], [2.212, 8.11, 0.356], [9.103, 4.75, 3.625], [10.054, 0.68, 2.423], [9.349, 7.817, 3.922], [0.791, 0.386, 7.683], [0.299, 3.052, 10.481], [6.415, 4.876, 4.931], [5.692, 8.773, 0.161], [2.376, 2.009, 9.333], [4.549, 4.22, 6.792], [7.689, 9.707, 2.612], [2.353, 6.158, 6.736], [9.487, 9.296, 8.297], [1.823, 5.49, 1.386], [3.757, 4.074, 3.977], [2.024, 5.532, 9.291], [1.022, 2.81, 2.784], [3.269, 9.619, 5.373], [8.693, 2.839, 0.964], [4.686, 7.284, 6.713], [3.699, 6.668, 4.024], [0.838, 5.574, 4.413], [10.559, 6.922, 8.702], [6.373, 2.352, 5.842], [9.435, 5.711, 6.447], [4.92, 6.422, 1.497], [1.529, 8.565, 3.099], [6.886, 4.777, 10.487], [6.499, 10.162, 8.04]], "Si": [[6.078, 3.941, 6.238], [9.618, 3.804, 10.761], [0.136, 1.605, 3.46]], "Sn": [[6.141, 8.485, 2.126], [2.813, 10.207, 3.484], [3.826, 5.724, 8.083], [5.177, 5.381, 3.328], [8.183, 0.765, 1.648], [6.29, 6.613, 10.589]], "Zn": [[8.225, 1.729, 5.242], [0.937, 9.456, 1.279], [10.372, 4.18, 5.488], [2.993, 2.701, 2.942], [3.737, 8.616, 10.035], [9.562, 7.705, 7.01], [4.352, 2.677, 8.272], [9.115, 8.114, 2.088], [4.823, 8.122, 4.871], [3.008, 1.037, 0.299], [0.707, 5.501, 7.704], [8.748, 8.733, 10.027], [2.625, 8.127, 6.508], [0.461, 7.517, 4.412], [8.347, 10.735, 7.694], [7.641, 2.852, 8.549], [7.926, 9.28, 4.669], [0.573, 8.883, 8.435], [5.646, 1.847, 2.927], [2.667, 5.23, 5.053], [7.926, 3.647, 2.664], [8.449, 5.599, 8.241]]}}, "run_times": ["melt and quench on the learned potential PET-MAD-S 1.6 (with VASP's single points, to correct its pressure), 6 runs (99 to 103 atoms): 2,673 to 5,837 s each on 16 vCPUs (AMD EPYC).", "r²SCAN+rVV10 relaxation in VASP, 6 runs (99 to 103 atoms): 877 to 1,951 s each on 16 vCPUs (AMD EPYC, Intel Xeon).", "r²SCAN response to a field in VASP, 4 runs (99 to 103 atoms): 1,721 to 3,387 s each on 16 vCPUs (AMD EPYC, Intel Xeon).", "r²SCAN+rVV10 force constants in VASP, 4 runs (99 to 103 atoms): 1,444 to 2,214 s each on 16 vCPUs (AMD EPYC, Intel Xeon).", "r²SCAN+rVV10 elastic constants in VASP, 6 runs (99 to 103 atoms): 2,296 to 3,960 s each on 16 vCPUs (AMD EPYC, Intel Xeon).", "HSE06 levels in VASP, 4 runs (99 to 103 atoms): 327 to 467 s each on 16 vCPUs (AMD EPYC).", "r²SCAN optical spectrum in VASP, 4 runs (99 to 103 atoms): 1,510 to 3,052 s each on 16 vCPUs (AMD EPYC, Intel Xeon)."]}